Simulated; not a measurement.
{"formula": "ZnV2Te4", "space_group": "I4_1/amd", "property": "orbital make-up of the electronic states", "method": {"name": "r²SCAN+rVV10, with Löwdin's projections of the states", "program": "our DFT code", "known_error": "In our tests on 61 crystals, our DFT code and VASP agreed within 0.05 eV on a centre and 1 point on a share nine times in ten, but another choice of orbitals often changes a share by 10 to 60% of itself, and typically moves a centre by 0.1 eV, or by 0.3 for an early metal's d and 0.7 for a metal's p."}, "notes": ["Our DFT code projects the states on free atoms' orbitals, made orthogonal by Löwdin's method, and our own script averages over energy, so counts and shares are approximate.", "A shell's centre is the mean energy of the middle 80% of its filled states, over all its element's atoms, and its marks are the means around their 10% and 90% points. Its count includes its share of the bonds, so a formally empty shell has one too.", "In our tests against measurement (in arXiv:1505.05245 and arXiv:2007.11150), r²SCAN put the d states of Zn and Cd 1.6 to 3.2 eV too high.", "Energies are from the Fermi level, and states are counted down to −17 eV. A shell may have gaps between its marks, so its centre is a mean and needn't be a level. Weight in a distant band can pull a mark far out, and the centre too.", "Densities of states are of both spins, and are converged to about 5%, except beside narrow peaks and in dips. Those at the Fermi level are averaged over about 0.1 eV, so beside a steep edge they take in its tail.", "The rest of the states lies in shells that aren't named, such as most elements' outer s, or in no orbital, as between the atoms. Most metals' empty p shells aren't projected on, so their neighbours' counts and shares take in part of that weight.", "These states are calculated without spin–orbit coupling, which would split Te 5p.", "The remaining notes are on the crystal's structure and ground state.", "r²SCAN+rVV10 can give a metal moments that are too large, or that the real one lacks, and can choose the wrong order."], "structure": {"origin_choice": 2, "cell": {"a": 7.902, "c": 11.761}, "sites": [["Zn", "4a", 0, 0.75, 0.125], ["V", "8d", 0, 0, 0.5], ["Te", "16h", 0, 0.0064, 0.2645]], "relaxed_in": "r²SCAN+rVV10", "starting_structure": "a calculated one from the Open Quantum Materials Database"}, "values": {"filled_shells": {"Zn 3d": {"electrons_per_atom": 10.0, "centre_eV": -7.44, "lower_mark_eV": -7.5, "upper_mark_eV": -7.4}, "V 3d": {"electrons_per_atom": 3.8, "centre_eV": -1.53, "lower_mark_eV": -3.7, "upper_mark_eV": -0.5}, "Te 5s": {"electrons_per_atom": 1.8, "centre_eV": -11.32, "lower_mark_eV": -12.1, "upper_mark_eV": -9.2}, "Te 5p": {"electrons_per_atom": 4.7, "centre_eV": -2.83, "lower_mark_eV": -5.0, "upper_mark_eV": -1.1}}, "states_at_the_fermi_level_per_eV_per_atom": 0.16, "mean_states_per_eV_per_atom_in_ranges_from_the_fermi_level": {"−1.5 to 0 eV": 0.69, "−0.3 to 0 eV": 0.16, "0 to 0.3 eV": 0.61, "0 to 1.5 eV": 0.29}, "shares_at_the_fermi_level_percent": {"V 3d": 54, "Te 5p": 42, "Te 5s": 1, "the rest": 4}, "states_at_the_fermi_level_per_eV_per_atom_of_its_element": {"Zn 3d": 0.003, "V 3d": 0.3, "Te 5s": 0.002, "Te 5p": 0.11}}, "ground_state": {"method": "r²SCAN+rVV10", "program": "our DFT code", "energy_above_hull_meV_per_atom": 59, "magnetic_order": "ferromagnetic"}, "notes_on_the_results": {"notes": ["Within 1.5 eV of the Fermi level the density of states, per eV and atom and averaged over about 0.1 eV, is highest (1.14) at −0.55 eV. It stays above half of that from −1.08 to −0.33 eV. Within 1.5 eV of the Fermi level it is lowest (0.024) at +0.75 eV.", "The remaining notes are on the crystal's structure and ground state.", "The crystal's relaxation began in space group Fd-3m with 14 atoms in the primitive cell, and didn't keep that symmetry.", "Spin–orbit coupling takes the ground state's density of states at the Fermi level from 0.16 to 0.32 per eV per atom."]}, "run_times": {"this_property": ["Our DFT code, r²SCAN+rVV10 single point with density of states (14 atoms, 6×6×6 k-mesh, 11×11×11 k-mesh for the density of states, spin-polarised): 58 s on 16 vCPUs (AMD EPYC)."]}}